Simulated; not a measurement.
{"formula": "Sb2S3", "space_group": "Pnma", "property": "vacancy", "of": {"defect": "Sb vacancy", "site": ["Sb", "4c", 0.0289, 0.25, 0.1732], "charge": 0}, "method": {"name": "r²SCAN+rVV10 supercell, relaxed in a fixed cell", "program": "our DFT code", "known_error": "In 25 pure metals the vacancy's energy was 0.3 eV from the measured one on average and up to 1.1 eV off, and five vacancies other than O's in compounds with a gap were 0.2 to 1.1 eV too low; no alloy or metallic compound was checked, and of magnetic compounds only two oxides, whose O vacancies were 0.3 and 0.9 eV too high."}, "notes": ["It is in a supercell of 60 atoms that repeats every 11.2 Å.", "In the compound the chemical potential of Sb is at most its element's, and wherever it is lower, the vacancy costs less by as much.", "Only the neutral defect was calculated, though in a crystal with a gap a charged one may cost less.", "An element's sites are numbered in the order in which the structure lists them.", "The values leave out spin–orbit coupling.", "The remaining notes are on the crystal's structure and ground state.", "The gap in r²SCAN+rVV10 is typically 20 to 30% too narrow, by our tests."], "caution": "The crystal's structure or ground state is in some doubt; see the notes after the results.", "structure": {"cell": {"a": 11.479, "b": 3.842, "c": 11.215}, "sites": [["Sb", "4c", 0.0289, 0.25, 0.1732], ["Sb", "4c", 0.3526, 0.25, 0.965], ["S", "4c", 0.0496, 0.25, 0.6223], ["S", "4c", 0.2045, 0.25, 0.3091], ["S", "4c", 0.376, 0.25, 0.5608]], "relaxed_in": "r²SCAN+rVV10", "starting_structure": "a calculated one from the Materials Project"}, "values": {"formation_energy_with_its_atom_put_in_its_element_eV": 2.38, "the_same_with_no_atom_moved_eV": 4.09, "element_as": "rhombohedral Sb (space group R-3m)", "change_of_net_moment_muB": 1.0}, "ground_state": {"method": "r²SCAN+rVV10", "program": "our DFT code", "energy_above_hull_meV_per_atom": 0, "magnetic_order": "none"}, "notes_on_the_results": {"notes": ["Of the sites that DFT relaxed, the cheapest is Sb1.", "Relaxing moves the nearest atoms: 3 S by between 0.40 Å inwards and 0.23 Å outwards. That counts only the distance from the site, and the whole move is up to 1.00 Å. The distances that shorten by 0.4 Å or more, to under 3.6 Å, are 1 S–S from 3.51 to 1.98 Å, 1 S–Sb from 3.16 to 2.59 Å, 1 S–S from 3.84 to 3.38 Å and 1 S–S from 4.01 to 3.52 Å.", "The crystal's gap in r²SCAN+rVV10 is 1.47 eV, and the vacancy leaves 1.0 empty states in it, about 0.5 eV above the valence band.", "A learned potential (PET-OMat) gave DFT its first guesses. It also pushed the atoms around this vacancy to look for other minima, and the lowest that it reached in that way led DFT to the form that counts. Such a search can miss a still lower one. Eight further starting structures for DFT had a new bond between two of the vacancy's anions. Those gave no clearly lower form. Also relaxed: Sb2 from a pushed guess, 0.17 eV higher (its largest move is S's 1.18 Å and its shortest new contact is S–S at 2.05 Å); Sb1 from a starting structure with bonded anions, 0.31 eV higher (its largest move is S's 0.88 Å and its shortest new contact is S–S at 2.07 Å); Sb2 from a starting structure with bonded anions, 0.32 eV higher (its largest move is S's 0.97 Å and its shortest new contact is S–S at 2.08 Å); Sb1 from a starting structure with bonded anions, 0.39 eV higher; Sb1 from its first guess, 0.71 eV higher; Sb2 from a starting structure with bonded anions, 0.85 eV higher; Sb1 from a starting structure with bonded anions, 0.88 eV higher; Sb2 from its first guess, 1.03 eV higher; Sb2 from a starting structure with bonded anions, 1.09 eV higher.", "The remaining notes are on the crystal's structure and ground state.", "The crystal's relaxation began in space group Pmn2_1 with 20 atoms in the primitive cell, and ended within 0.03 Å of the higher symmetry of space group Pnma.", "Only estimates put some other structures of this formula higher, so one may still be lower. They rest partly on a stored DFT result in ABINIT's r²SCAN, shifted by a fit to the scale of our DFT code's r²SCAN+rVV10, and partly on a structure that a learned potential relaxed, and DFT didn't."]}, "run_times": {"this_property": ["The learned potential PET-OMat, relaxations of a supercell with a vacancy (59 atoms, 2 defect positions): 52 s on 16 vCPUs (AMD EPYC).", "Our DFT code, r²SCAN+rVV10 relaxation in a fixed cell, 19 runs (4 k-points): from 26 s (60 atoms, 6 steps) to 87 s (59 atoms, spin-polarised, 9 steps) on 16 vCPUs (AMD EPYC), summing to 16 min.", "Our DFT code, r²SCAN+rVV10 single point, 32 runs: from 9 s (20 atoms, 81 k-points) to 2.7 min (59 atoms, 3×3×3 k-mesh, spin-polarised) on 16 vCPUs (AMD EPYC), summing to 20 min.", "Together these used 9.9 vCPU-hours.", "Its runs, timed or not, include those on the perfect crystal, but not any shared ones behind its element's energy."]}}